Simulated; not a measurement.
{"formula": "Ca2BiMnO6", "space_group": "Cmc2_1", "property": "a calculation that gave no result", "of": {"calculation": "magnetocrystalline anisotropy", "settings": {"functional": "r2SCAN", "self-consistent": false}}, "method": {"name": "magnetocrystalline anisotropy, for the crystal as relaxed in r²SCAN+U (U = 1.7 eV on Mn)", "program": "dft"}, "notes": ["The remaining notes are on the crystal's structure and ground state.", "In our tests on oxides, the gap in r²SCAN with a U missed measured ones by 0.5 eV on average, and was about as often too wide as too narrow.", "r²SCAN+U can choose the wrong magnetic order, or give one to a crystal that really has none."], "structure": {"cell": {"a": 8.851, "b": 11.848, "c": 5.533}, "sites": [["Ca", "8b", 0.196, 0.1057, 0], ["Bi", "4a", 0, 0.4088, 0.0123], ["Mn", "4a", 0, 0.1835, 0.4508], ["O", "4a", 0, 0.0531, 0.319], ["O", "4a", 0, 0.183, 0.7558], ["O", "8b", 0.1523, 0.4967, 0.7515], ["O", "8b", 0.1551, 0.2453, 0.3307]], "relaxed_in": "r²SCAN+U (U = 1.7 eV on Mn)", "starting_structure": "a calculated one from the Open Quantum Materials Database"}, "ground_state": {"method": "r²SCAN+U", "program": "dft", "energy_above_hull_meV_per_atom": 44, "magnetic_order": "ferromagnetic"}, "notes_on_the_results": {"notes": ["The anisotropy is not settled, since the spins' response to spin–orbit coupling comes out unstable in second variation. Self-consistent runs, which don't need that response, weren't made. An unstable response may be the method's fault, or the calculated collinear order may be no minimum."]}, "run_times": {"this_calculation": ["r²SCAN single point with force-theorem magnetic anisotropy, stopped by an error, 3 runs (20 atoms, 36 k-points, spin-polarised): 48 to 65 s each on 16 vCPUs (AMD EPYC), summing to 2.7 min.", "r²SCAN single point (20 atoms, 36 k-points, spin-polarised): 62 s on 4 vCPUs (AMD EPYC).", "pymatgen, Ewald sums of magnetic dipoles: 1 s on 4 vCPUs (AMD EPYC).", "Together these used 48 vCPU-minutes."]}}